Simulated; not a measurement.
{"formula": "CuH", "space_group": "P6_3mc", "property": "Seebeck coefficient against doping and temperature", "of": {"carriers": "electrons"}, "method": {"name": "Boltzmann equation at a constant relaxation time, on HSE06's bands with spin–orbit coupling, as our own script fitted them to its levels and r²SCAN's", "program": "The DFT code and BoltzTraP2 26.3.1", "known_error": "In our tests on 16 doped crystals with gaps under 1 eV in r²SCAN, it missed 66 measured coefficients by 20 μV/K in the median, and nine in ten by under 70."}, "notes": ["BoltzTraP2 interpolated the bands from 442 k-points that symmetry leaves distinct, and misses further points near the edges by about 1 meV.", "Each mass is that of one parabolic band with as many electrons and the same conductivity or Seebeck coefficient.", "The values without an axis are for grains of all orientations side by side.", "While one sign of carrier conducts, the coefficient depends on how the relaxation time changes with energy, and not on its length. The second set of values has scattering in proportion to the density of states, which in doped crystals missed measurements by more, nearly always falling short, and sometimes had the wrong sign.", "The highest power factor is sought among the dopings of 10¹⁷ to 10²¹ per cm³ that give the coefficient the carriers' own sign, and leave the Fermi level within 0.5 eV of the gap.", "Doping only moves the Fermi level in the static crystal's bands, which is crude at 10²¹ per cm³. Phonon drag and polarons are left out, and whether the crystal can be so doped or so heated isn't calculated."], "caution": "The crystal's structure or ground state is in some doubt; see the notes after the results.", "structure": {"cell": {"a": 2.83, "c": 4.539}, "sites": [["Cu", "2b", "1/3", "2/3", 0], ["H", "2b", "1/3", "2/3", 0.3802]], "relaxed_in": "r²SCAN", "starting_structure": "a measured one from the Crystallography Open Database"}, "values": {"net_doping_per_cm3": [1e+18, 1e+19, 1e+20, 1e+21], "seebeck_coefficient_microvolt_per_K": {"300 K": [-479, -283, -110, -28], "600 K": [-564, -367, -178, -54], "900 K": [-616, -419, -226, -78]}, "seebeck_coefficient_with_scattering_by_density_of_states_microvolt_per_K": {"300 K": [-436, -244, -86, -19], "600 K": [-526, -330, -147, -36], "900 K": [-576, -378, -189, -53]}, "seebeck_coefficient_by_axis_microvolt_per_K": {"a": {"300 K": [-485, -289, -116, -44], "600 K": [-581, -384, -199, -81], "900 K": [-652, -456, -266, -111]}, "c": {"300 K": [-478, -282, -109, -23], "600 K": [-562, -365, -176, -46], "900 K": [-610, -413, -220, -68]}}, "conductivity_over_relaxation_time_1e18_per_ohm_m_s": {"300 K": [0.075, 0.75, 7.6, 81], "600 K": [0.076, 0.76, 7.6, 81], "900 K": [0.077, 0.77, 7.7, 81]}, "conductivity_over_relaxation_time_by_axis_1e18_per_ohm_m_s": {"a": {"300 K": [0.013, 0.13, 1.3, 28], "600 K": [0.014, 0.14, 1.4, 29], "900 K": [0.016, 0.16, 1.7, 30]}, "c": {"300 K": [0.2, 2.0, 20, 190], "600 K": [0.2, 2.0, 20, 190], "900 K": [0.2, 2.0, 20, 180]}}, "undoped_seebeck_coefficient_microvolt_per_K": {"900 K": -95}, "undoped_seebeck_coefficient_with_scattering_by_density_of_states_microvolt_per_K": {"900 K": -483}, "undoped_seebeck_coefficient_by_axis_microvolt_per_K": {"a": {"900 K": 568}, "c": {"900 K": -403}}, "undoped_conductivity_over_relaxation_time_1e18_per_ohm_m_s": {"900 K": 0.0017}, "undoped_conductivity_over_relaxation_time_by_axis_1e18_per_ohm_m_s": {"a": {"900 K": 0.00081}, "c": {"900 K": 0.0035}}, "undoped_carriers_of_each_sign_per_cm3": {"900 K": 1.3e+16}, "fermi_level_above_the_conduction_band_bottom_eV": {"300 K": [-0.08, -0.02, 0.08, 0.43], "600 K": [-0.21, -0.09, 0.06, 0.42], "900 K": [-0.36, -0.18, 0.02, 0.42]}, "conductivity_mass_in_electron_masses": {"300 K": [0.37, 0.37, 0.37, 0.35], "600 K": [0.37, 0.37, 0.37, 0.35], "900 K": [0.37, 0.37, 0.36, 0.35]}, "seebeck_mass_in_electron_masses": {"300 K": [0.89, 0.89, 0.87, 0.94], "600 K": [0.87, 0.87, 0.86, 0.92], "900 K": [0.86, 0.86, 0.86, 0.91]}, "highest_power_factor_over_relaxation_time_1e10_W_per_m_K2_s": {"300 K": 9.3, "600 K": 26, "900 K": 52}, "doping_at_that_power_factor_per_cm3": {"300 K": 7e+19, "600 K": 2e+20, "900 K": 6e+20}, "seebeck_coefficient_at_that_power_factor_microvolt_per_K": {"300 K": -134, "600 K": -127, "900 K": -101}, "gap_of_these_bands_eV": 1.46}, "ground_state": {"method": "r²SCAN", "program": "dft", "energy_above_hull_meV_per_atom": 116, "magnetic_order": "none"}, "notes_on_the_results": {"notes": ["The bands are r²SCAN's, corrected by a fit to HSE06's own levels at 76 k-points. Near the edges the fit misses a point that is left out of it by about 1 meV, on average.", "The bands have a gap of 1.46 eV, against a gap of 0.72 eV in r²SCAN with spin–orbit coupling.", "Within 0.3 eV of their bottom, the conduction bands have minima at Γ (one valley) and at K (2 valleys, 0.27 eV higher). Valleys with a barrier of under 15 meV between them count as one.", "The undoped values hang on the gap, and the coefficient above all on the assumption that electrons and holes have the same relaxation time. At 900 K they hold only for a perfect crystal, since a real one's defects can outnumber so few carriers. At 300 and 600 K the gap is too wide for the sums to give them.", "The remaining notes are on the crystal's structure and ground state.", "Its volume ends 6% smaller than in the measured structure from which it began, which is beyond the usual error.", "Learned potentials relaxed some other structures of this formula and put them higher, and DFT didn't calculate them, so one may still be lower.", "At its size, the gap in r²SCAN is typically 20 to 40% too narrow, by our tests, and can be under half the real one."]}, "run_times": {"this_property": ["r²SCAN+SOC single point with band energies, 5 runs (4 atoms, 700 k-points): from 8 s (bands at 25 k-points) to 16 s (bands at 177 k-points) on 4 vCPUs (Intel Xeon), summing to 61 s.", "Gaussian-process model of a hybrid's correction to the bands, 3 runs: 2 s each on 4 vCPUs (AMD EPYC), summing to 6 s.", "HSE06+SOC single point with band energies, 2 runs (4 atoms, 320 k-points, light settings): 42 s (bands at 26 k-points) and 48 s (bands at 20 k-points) on 16 vCPUs (AMD EPYC).", "BoltzTraP2, band interpolation and Boltzmann transport (4 atoms, 6 bands, 442 irreducible k-points): 84 s on 4 vCPUs (AMD EPYC).", "BoltzTraP2, band interpolation and search for valleys (4 atoms, 6 bands, 442 irreducible k-points): 77 s on 4 vCPUs (AMD EPYC).", "Together these used 39 vCPU-minutes."]}}